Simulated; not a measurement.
{"material": "amorphous SiO₂/largely crystalline HfO₂ with an oxide layer of Tc, at 10.9×10¹⁴ cations/cm²", "family": "thinner and thicker dipole layers between amorphous silica and largely crystalline hafnia", "design": {"dopant": "Tc", "codopant": null, "share": 50, "cations": 12}, "added_cations_1e14_per_cm2": {"Tc": 10.88}, "method": "Learned potentials made this structure. NEP89 quenched the two films, and PET-MAD relaxed them, and then, with every mass set to 25 u, melted the middle of the stack at 5000 K, held it at 3200 K for 4.5 ps, cooled it to 1400 K in 9 ps and then to 100 K, and relaxed it. r²SCAN at 500 eV (PAW, Γ point, dipole correction) then relaxed it for up to 12 steps, towards 0.12 eV/Å. Atoms tagged 0 stayed where the potentials put them, and those tagged 2 moved as one body. The undoped stacks' and crystalline oxides' values were calculated beforehand in the DFT code, with the same PAW files. A threshold shift is the vacuum step of a blank, which is the same stack with a layer of HfO₂, less this stack's. In trials with Tc alone, at eight cations a cell, no chain of bonds joined the silica to the hafnia in 8 of 11 cells. The shift of such a cell is that of two separate faces with the oxide between them, and not of a bonded gate stack. The blank's layer has as many cations as this one. What HSE06 adds to the blank is taken from a blank with eight. No cell was tested for whether bonds still join the silica to the hafnia.", "check_against_measurements": "At this dose the method failed its check. With La, Al and Y, mean shifts from the blank were 0.37 V off, where predicting no shift gives 0.29, though the three came out in the measured order. From the stack with no layer, which wasn't the check's zero, they were 0.20 V off. The measured values were interpolated or scaled from other doses, and the other elements and quantities are unchecked at this one. No measured shift was compared for Tc.", "limits": "There is no silicon channel, gate metal or fixed charge, and the layer was put at the interface by hand. The potentials have no explicit long-range electrostatics. PET-MAD's energies favour large dipoles more than r²SCAN's do, so it probably exaggerates differences between layers. The slab's free faces can set its gap. The melt's height is fixed by an assumed volume for each oxide, which the added thickness mostly repeats.", "note": "This is one small glass. Its step scatters from glass to glass by 0.6 to 1.2 V, depending on the layer, so only the mean of many is a prediction. A state's shares are as the DFT code divides it among the atoms, and another division would give other shares.", "zero_of_the_shifts": "The blank only adds HfO₂ to HfO₂, which should shift nothing, yet its vacuum step lies 0.41 ± 0.05 V from that of the stack with no layer, for an unknown cause. So the zero of these shifts is unsure by about that much, and those from the blank were mostly more negative than the measured ones.", "r2SCAN": {"vacuum_step_hafnia_less_silica_eV": -2.409, "slab_gap_eV": 0.25, "highest_filled_state_shares": {"Si": 0.0, "O": 0.3, "Hf": 0.04, "Tc": 0.66}, "lowest_empty_state_shares": {"Si": 0.0, "O": 0.38, "Hf": 0.05, "Tc": 0.57}, "threshold_shift_V": 1.147, "largest_force_left_eV_per_angstrom": 1.619, "dopants": {"Tc": {"effective_coordination_number": 3.95, "oxygen_bond_angstrom": 1.727, "share_of_its_oxygens_on_Si": 0.0, "share_of_its_oxygens_on_Hf": 0.32}}, "Si_O_Si_bridges": 47, "oxygens_on_one_Si": 2, "O_O_bonds": 1}, "structure_from_the_learned_potentials": {"cell_angstrom": [10.5, 10.5, 36.0], "elements": "Si Si O O Si O Si O Si Si O O O O O O Si O O Si O O Si O O O O O Si O O O O Si O O Si Si O O Si O Si Si O O Si Si O O O O O O Si O O O O O O O Si O O Si O Si Si O O Si O O O Hf Hf O Hf Hf O Hf Hf O O O O O O Hf O O O O O O O O O Hf Hf O O O Hf Hf O O O Hf O O O O Hf O Hf O O Hf Hf O Hf Hf Hf Hf O O O O O Hf O Hf O O O O O Hf O O O Hf O O O Tc O O O O Tc Tc O O Tc O O O O O O O O O Tc O Tc O O O Tc O O O O O O O O O O O O Tc O O Tc O O Tc O O Tc Tc O O", "tags": "101011110001111000100001101100000001100111100011101010011100011000010001112212221112122122111221222121121112122221211122121121211122221121211122111111111111111111111111111111111111111111111111111111", "positions_angstrom": [[0.824, 3.914, 12.18], [3.743, 7.962, 6.507], [8.064, 5.57, 12.738], [6.683, 7.696, 8.402], [9.454, 6.354, 12.278], [1.233, 7.853, 9.82], [6.161, 9.656, 12.369], [2.718, 5.633, 9.57], [7.82, 4.75, 7.56], [2.595, 2.684, 7.836], [5.491, 1.182, 6.673], [2.536, 0.76, 12.903], [4.718, 5.554, 12.788], [5.243, 0.302, 13.097], [6.065, 9.901, 10.752], [7.615, 5.301, 9.078], [2.109, 6.927, 8.816], [10.08, 1.79, 8.672], [6.175, 6.67, 10.835], [6.416, 6.373, 9.286], [4.412, 10.348, 8.635], [3.906, 3.559, 8.155], [4.159, 0.345, 7.099], [9.633, 7.791, 13.031], [6.004, 1.321, 16.667], [9.396, 4.462, 7.396], [4.313, 2.806, 12.965], [4.214, 1.197, 10.888], [6.806, 7.455, 6.79], [1.114, 6.364, 7.684], [6.284, 1.548, 9.17], [2.072, 2.208, 9.272], [2.573, 7.153, 5.654], [4.028, 4.717, 9.276], [5.128, 5.672, 8.623], [0.304, 3.52, 10.671], [10.102, 8.02, 9.924], [6.64, 1.864, 7.604], [7.368, 5.939, 6.534], [2.375, 4.363, 12.232], [0.939, 1.009, 12.596], [0.022, 5.216, 12.671], [9.333, 9.311, 12.485], [9.496, 8.738, 6.862], [3.752, 9.564, 6.207], [1.523, 3.654, 7.163], [4.052, 1.257, 12.506], [0.595, 2.119, 9.888], [4.494, 4.088, 10.676], [0.493, 5.216, 5.467], [7.174, 6.578, 13.321], [6.892, 3.44, 7.327], [0.605, 2.548, 13.063], [9.544, 8.254, 8.423], [1.056, 6.641, 6.092], [9.536, 6.683, 10.675], [7.757, 9.695, 12.758], [0.68, 0.955, 10.991], [3.296, 7.754, 8.071], [2.926, 1.389, 6.946], [8.011, 1.134, 7.207], [10.385, 10.382, 13.154], [3.977, 4.212, 12.211], [10.473, 7.84, 5.91], [5.292, 7.533, 6.174], [9.605, 1.288, 7.178], [10.063, 10.273, 6.797], [5.252, 0.494, 9.866], [0.107, 3.94, 6.459], [7.954, 8.522, 6.32], [10.096, 2.412, 6.07], [5.812, 6.699, 12.407], [3.066, 2.281, 26.828], [4.219, 0.421, 18.542], [1.825, 4.019, 28.716], [8.545, 0.518, 30.098], [9.515, 0.467, 26.374], [4.544, 7.524, 28.523], [3.298, 0.52, 30.108], [5.959, 2.27, 28.997], [0.402, 5.767, 26.82], [9.528, 10.418, 23.04], [6.871, 2.385, 25.101], [9.796, 4.022, 28.512], [0.443, 2.196, 26.887], [9.795, 0.521, 28.516], [4.594, 2.274, 30.474], [8.409, 2.202, 26.496], [4.544, 0.524, 28.52], [0.712, 5.77, 28.998], [2.798, 0.868, 24.882], [5.505, 7.508, 25.084], [4.594, 9.09, 20.843], [9.793, 7.521, 28.513], [1.824, 7.522, 28.718], [8.66, 3.276, 21.029], [9.842, 2.273, 30.472], [7.402, 9.271, 30.522], [7.402, 5.766, 30.527], [6.775, 9.242, 25.208], [5.959, 9.27, 29.0], [1.773, 9.246, 20.625], [8.247, 0.378, 24.571], [2.152, 2.27, 30.533], [9.502, 7.495, 26.368], [9.461, 4.06, 26.387], [0.331, 0.79, 24.764], [2.153, 9.271, 30.532], [8.076, 4.118, 24.918], [3.297, 7.52, 30.11], [7.074, 0.52, 28.706], [4.544, 4.028, 28.522], [1.824, 0.52, 28.72], [5.707, 0.595, 24.997], [0.712, 2.27, 29.001], [5.665, 2.323, 26.859], [6.832, 5.789, 25.216], [5.668, 5.704, 26.888], [9.844, 9.266, 30.472], [8.548, 7.517, 30.099], [1.657, 5.585, 25.078], [7.401, 2.268, 30.521], [4.301, 0.593, 26.44], [4.061, 7.548, 26.439], [0.711, 9.27, 29.001], [1.756, 9.471, 24.916], [7.074, 4.02, 28.707], [8.043, 7.589, 24.838], [2.893, 2.789, 17.583], [0.422, 9.249, 26.635], [7.071, 7.518, 28.714], [3.297, 4.02, 30.109], [9.843, 5.768, 30.469], [8.547, 4.018, 30.097], [8.357, 9.291, 26.617], [0.739, 0.616, 18.865], [4.594, 5.771, 30.484], [0.15, 8.905, 23.756], [2.151, 5.771, 30.529], [4.294, 4.003, 26.452], [4.795, 0.899, 22.244], [8.328, 5.841, 26.676], [4.596, 9.273, 30.478], [5.957, 5.768, 29.005], [1.409, 5.399, 18.211], [6.06, 6.838, 19.677], [2.222, 5.627, 23.094], [5.335, 10.455, 17.383], [1.227, 1.361, 15.959], [10.275, 6.519, 24.545], [6.643, 9.419, 18.199], [10.495, 3.098, 17.964], [9.368, 7.117, 22.991], [3.663, 5.325, 22.072], [5.894, 6.681, 16.968], [0.413, 3.761, 24.967], [1.78, 6.96, 17.686], [3.505, 7.382, 18.182], [6.171, 2.383, 20.293], [9.233, 9.679, 17.008], [2.34, 7.524, 25.136], [1.62, 7.015, 16.019], [8.637, 8.624, 22.398], [8.501, 7.246, 18.037], [7.786, 4.065, 18.111], [6.832, 2.619, 23.02], [4.662, 9.737, 22.385], [5.43, 8.24, 12.75], [8.434, 8.906, 18.266], [3.831, 3.679, 21.802], [2.729, 1.312, 20.598], [8.52, 2.295, 16.144], [7.404, 2.225, 21.412], [6.129, 9.156, 23.152], [0.703, 8.054, 18.368], [4.543, 9.546, 16.212], [4.776, 4.712, 18.455], [9.624, 9.246, 10.872], [10.461, 6.716, 21.805], [5.6, 4.045, 24.939], [8.125, 5.967, 22.847], [0.24, 0.856, 21.773], [8.25, 1.421, 18.768], [8.021, 0.59, 21.653], [3.206, 9.323, 23.307], [1.428, 2.815, 16.772], [3.477, 6.115, 20.579], [9.111, 9.287, 19.765], [1.359, 0.368, 20.418], [3.141, 5.684, 26.53], [2.813, 3.748, 24.932], [5.076, 6.358, 18.397], [5.632, 9.327, 26.889], [1.449, 4.034, 15.616], [8.711, 2.713, 17.754], [1.684, 2.304, 25.422], [3.16, 9.412, 26.485], [5.067, 5.9, 22.856]]}, "structure_after_r2SCAN": {"cell_angstrom": [10.5, 10.5, 36.0], "elements": "Si Si O O Si O Si O Si Si O O O O O O Si O O Si O O Si O O O O O Si O O O O Si O O Si Si O O Si O Si Si O O Si Si O O O O O O Si O O O O O O O Si O O Si O Si Si O O Si O O O Hf Hf O Hf Hf O Hf Hf O O O O O O Hf O O O O O O O O O Hf Hf O O O Hf Hf O O O Hf O O O O Hf O Hf O O Hf Hf O Hf Hf Hf Hf O O O O O Hf O Hf O O O O O Hf O O O Hf O O O Tc O O O O Tc Tc O O Tc O O O O O O O O O Tc O Tc O O O Tc O O O O O O O O O O O O Tc O O Tc O O Tc O O Tc Tc O O", "tags": "101011110001111000100001101100000001100111100011101010011100011000010001112212221112122122111221222121121112122221211122121121211122221121211122111111111111111111111111111111111111111111111111111111", "positions_angstrom": [[0.825, 3.907, 12.168], [3.743, 7.962, 6.507], [8.072, 5.583, 12.75], [6.683, 7.696, 8.402], [9.466, 6.356, 12.278], [1.235, 7.855, 9.821], [6.164, 9.655, 12.36], [2.717, 5.63, 9.568], [7.82, 4.75, 7.56], [2.595, 2.684, 7.836], [5.491, 1.182, 6.673], [2.544, 0.767, 12.878], [4.709, 5.56, 12.786], [5.255, 0.31, 13.088], [6.065, 9.898, 10.748], [7.615, 5.301, 9.078], [2.109, 6.927, 8.816], [10.08, 1.79, 8.672], [6.186, 6.669, 10.839], [6.416, 6.373, 9.286], [4.412, 10.348, 8.635], [3.906, 3.559, 8.155], [4.159, 0.345, 7.099], [9.638, 7.792, 13.037], [5.708, 1.467, 16.546], [9.396, 4.462, 7.396], [4.327, 2.808, 12.962], [4.222, 1.205, 10.88], [6.806, 7.455, 6.79], [1.114, 6.364, 7.684], [6.284, 1.548, 9.17], [2.072, 2.208, 9.272], [2.573, 7.153, 5.654], [4.028, 4.717, 9.276], [5.128, 5.672, 8.623], [0.298, 3.516, 10.668], [10.105, 8.017, 9.919], [6.64, 1.864, 7.604], [7.368, 5.939, 6.534], [2.376, 4.348, 12.212], [0.946, 1.005, 12.582], [0.026, 5.208, 12.678], [9.337, 9.309, 12.48], [9.496, 8.738, 6.862], [3.752, 9.564, 6.207], [1.523, 3.654, 7.163], [4.063, 1.262, 12.494], [0.595, 2.119, 9.882], [4.498, 4.087, 10.675], [0.493, 5.216, 5.467], [7.172, 6.58, 13.318], [6.892, 3.44, 7.327], [0.603, 2.543, 13.065], [9.544, 8.254, 8.423], [1.056, 6.641, 6.092], [9.541, 6.681, 10.678], [7.759, 9.688, 12.756], [0.677, 0.956, 10.984], [3.296, 7.754, 8.071], [2.926, 1.389, 6.946], [8.011, 1.134, 7.207], [10.392, 10.381, 13.149], [3.98, 4.211, 12.206], [10.473, 7.84, 5.91], [5.292, 7.533, 6.174], [9.605, 1.288, 7.178], [10.063, 10.273, 6.797], [5.256, 0.493, 9.862], [0.107, 3.94, 6.459], [7.954, 8.522, 6.32], [10.096, 2.412, 6.07], [5.806, 6.702, 12.403], [3.001, 2.116, 26.534], [4.285, 0.027, 18.405], [1.732, 3.862, 28.375], [8.452, 0.361, 29.757], [9.447, 0.304, 26.027], [4.45, 7.367, 28.182], [3.205, 0.363, 29.766], [5.866, 2.113, 28.656], [0.346, 5.613, 26.473], [9.506, 10.308, 22.673], [6.8, 2.227, 24.744], [9.703, 3.865, 28.171], [0.344, 2.044, 26.568], [9.702, 0.364, 28.175], [4.501, 2.117, 30.133], [8.329, 2.042, 26.12], [4.451, 0.367, 28.179], [0.619, 5.613, 28.657], [2.738, 0.707, 24.574], [5.418, 7.388, 24.748], [4.594, 8.432, 20.616], [9.7, 7.364, 28.172], [1.731, 7.365, 28.377], [8.608, 3.209, 20.714], [9.749, 2.116, 30.131], [7.309, 9.114, 30.181], [7.309, 5.609, 30.186], [6.722, 9.063, 24.842], [5.866, 9.113, 28.659], [2.254, 9.865, 20.372], [8.232, 0.191, 24.19], [2.059, 2.114, 30.192], [9.428, 7.314, 25.969], [9.391, 3.907, 26.021], [0.306, 0.667, 24.455], [2.06, 9.114, 30.191], [8.0, 3.971, 24.535], [3.204, 7.364, 29.768], [6.981, 0.363, 28.365], [4.451, 3.871, 28.181], [1.731, 0.364, 28.378], [5.671, 0.432, 24.65], [0.618, 2.113, 28.66], [5.598, 2.158, 26.523], [6.735, 5.634, 24.81], [5.59, 5.548, 26.522], [9.75, 9.11, 30.131], [8.455, 7.36, 29.758], [1.645, 5.439, 24.753], [7.308, 2.111, 30.18], [4.261, 0.434, 26.095], [3.999, 7.398, 26.121], [0.618, 9.113, 28.66], [1.726, 9.331, 24.637], [6.981, 3.863, 28.366], [7.985, 7.391, 24.39], [2.979, 2.809, 17.577], [0.362, 9.121, 26.322], [6.978, 7.361, 28.373], [3.204, 3.863, 29.768], [9.75, 5.611, 30.128], [8.454, 3.861, 29.756], [8.3, 9.107, 26.226], [0.789, 1.067, 18.719], [4.501, 5.614, 30.143], [0.097, 8.802, 23.485], [2.058, 5.614, 30.188], [4.215, 3.833, 26.119], [4.661, 0.524, 21.508], [8.276, 5.695, 26.294], [4.503, 9.116, 30.137], [5.864, 5.611, 28.664], [1.646, 5.715, 17.62], [6.647, 6.683, 19.064], [2.898, 5.64, 22.993], [5.371, 10.417, 17.118], [1.704, 1.29, 15.744], [10.317, 6.405, 24.182], [6.935, 9.544, 17.68], [10.562, 3.295, 17.069], [9.624, 7.069, 22.53], [4.296, 5.121, 22.023], [6.282, 6.512, 16.351], [0.372, 3.644, 24.624], [2.344, 7.145, 17.094], [4.032, 7.262, 17.87], [6.218, 2.169, 19.866], [9.513, 10.089, 16.451], [2.267, 7.394, 24.882], [2.465, 7.102, 15.432], [8.791, 8.517, 21.878], [8.938, 7.533, 17.184], [7.939, 4.284, 17.497], [6.789, 2.347, 22.646], [4.605, 9.414, 21.975], [5.431, 8.243, 12.748], [8.759, 9.143, 17.615], [4.299, 3.443, 21.986], [2.598, 2.093, 20.476], [8.3, 2.452, 15.499], [7.414, 2.076, 21.028], [6.117, 9.053, 22.791], [1.422, 8.462, 17.566], [4.661, 9.504, 15.902], [5.187, 4.59, 17.955], [9.624, 9.24, 10.873], [10.938, 6.824, 21.529], [5.504, 3.84, 24.601], [8.561, 5.822, 22.193], [0.27, 0.934, 21.604], [8.431, 1.652, 18.141], [8.114, 0.47, 21.182], [3.228, 9.108, 23.045], [1.783, 2.81, 16.443], [4.146, 5.685, 20.446], [9.455, 9.381, 19.129], [1.486, 0.869, 20.242], [3.07, 5.518, 26.224], [2.718, 3.585, 24.6], [5.583, 6.214, 17.846], [5.583, 9.175, 26.545], [2.178, 3.93, 15.275], [8.766, 2.903, 17.04], [1.621, 2.15, 25.134], [3.111, 9.271, 26.198], [5.81, 5.706, 22.7]]}, "run_times": ["melt and quench of 2 cells with the learned potential PET-MAD, 64 runs (198 atoms): 2,517 to 8,341 s each on 4 vCPUs (AMD EPYC, Intel Xeon).", "r²SCAN relaxation, 91 runs (198 atoms): 390 to 1,770 s each on 16 vCPUs (AMD EPYC, Intel Xeon).", "HSE06 single point (198 atoms): 1,706 s on 16 vCPUs (AMD EPYC).", "r²SCAN relaxation, 2 runs (198 atoms): 1,779 to 1,845 s each on 16 vCPUs (AMD EPYC, Intel Xeon)."]}